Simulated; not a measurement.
{"formula": "Na2Ca3Cl8", "space_group": "C2/m", "property": "spin–orbit splittings at the band edges", "method": {"name": "r²SCAN with spin–orbit coupling", "program": "dft", "known_error": "In our tests on 11 semiconductors with no atom heavier than tellurium, r²SCAN's split-off energies were typically 5% under the measured ones (in Carrier and Wei, arXiv:cond-mat/0403409), while its gaps are usually too narrow, and its spin splittings have had only one test against measurement (Sakano et al., arXiv:1205.3005)."}, "notes": ["The bands, and so the gap, were made self-consistent with spin–orbit coupling, with no atom moved.", "The crystal has an inversion, which with time reversal keeps every level twofold, so no band's spins are split.", "Coordinates of k are in the reciprocal axes of the conventional cell.", "The remaining notes are on the crystal's structure and ground state.", "The gap of a halide in r²SCAN+rVV10 is typically 25 to 35% too narrow, by our tests."], "structure": {"cell": {"a": 12.902, "b": 8.004, "c": 6.944, "beta": 96.79}, "sites": [["Na", "4i", 0.2881, 0, 0.9456], ["Ca", "2a", 0, 0, 0], ["Ca", "4h", 0, 0.2542, 0.5], ["Cl", "4i", 0.1135, 0, 0.3532], ["Cl", "4i", 0.3844, 0, 0.6274], ["Cl", "8j", 0.1233, 0.2306, 0.8511]], "relaxed_in": "r²SCAN+rVV10", "starting_structure": "a calculated one from the Alexandria database"}, "values": {"r²SCAN_gap_without_the_coupling_eV": 6.24, "r²SCAN_gap_with_the_coupling_eV": 6.23, "valence_top_at": "near k = (0.01, 0.25, 0.01)", "conduction_bottom_at": "Γ", "valence_spin_splitting_meV": 0, "valence_spin_splitting_coefficient_α_eV_Å": 0, "conduction_spin_splitting_meV": 0, "conduction_spin_splitting_coefficient_α_eV_Å": 0}, "ground_state": {"method": "r²SCAN+rVV10", "program": "dft", "energy_above_hull_meV_per_atom": 34, "magnetic_order": "none"}, "notes_on_the_results": {"notes": ["Without the coupling, neither edge is a threefold level that lies clear of the other bands, so no split-off energy is given."]}, "run_times": {"this_property": ["r²SCAN single point (13 atoms, 30 k-points): 6 s on 4 vCPUs (AMD EPYC).", "r²SCAN single point (13 atoms, 135 k-points): 5 s on 16 vCPUs (AMD EPYC).", "r²SCAN single point with band energies (13 atoms, 30 k-points, bands at 77 k-points): 9 s on 16 vCPUs (AMD EPYC).", "r²SCAN single point with band energies, 2 runs (13 atoms, 30 k-points): 7 s (bands at 8 k-points) and 13 s (bands at 14 k-points) on 4 vCPUs.", "r²SCAN+SOC single point with band energies (13 atoms, 30 k-points, with a search for the band edges over many further k-points): 13 s on 16 vCPUs (AMD EPYC).", "Together these used 8.9 vCPU-minutes."]}}